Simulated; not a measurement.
{"formula": "Al12Si", "space_group": "Im-3", "property": "plasma frequency and Fermi velocity", "method": {"name": "r²SCAN", "program": "The DFT code and BoltzTraP2 26.3.1", "known_error": "In our tests on 28 metals, its plasma frequencies missed the measured ones by 13% in the median and were mostly too high, most of all in the magnets Fe and FeSn, at 1.7 and 2.6 times the measured."}, "notes": ["BoltzTraP2 interpolated the bands from 2807 irreducible k-points. The sums over the Fermi surface are at 300 K, without spin–orbit coupling. The plasma frequency is Drude's, unscreened. All electrons are taken to have one mean free path λ, which isn't calculated. Correlations that make electrons heavier are left out."], "structure": {"cell": {"a": 7.553}, "sites": [["Al", "24g", 0, 0.1865, 0.3074], ["Si", "2a", 0, 0, 0]], "relaxed_in": "r²SCAN", "starting_structure": "a calculated one from the Open Quantum Materials Database"}, "values": {"plasma_frequency_eV": 7.82, "rms_fermi_velocity_1e5_m_per_s": 10.3, "resistivity_times_mean_free_path_1e-16_ohm_m2": 8.86}, "ground_state": {"method": "r²SCAN", "program": "dft", "energy_above_hull_meV_per_atom": 128, "magnetic_order": "none"}, "notes_on_the_results": {"notes": ["On their own k-mesh, these sums have 0.37 states per eV and atom at the Fermi level."]}, "run_times": {"this_property": ["r²SCAN single point with band energies, 2 runs (13 atoms, 6×6×6 k-mesh): 9 s (bands at 24 k-points) and 10 s (bands at 57 k-points) on 4 vCPUs (AMD EPYC).", "r²SCAN single point with band energies, 10 runs (13 atoms, 6×6×6 k-mesh): from 8 s (bands at 148 k-points) to 26 s (bands at 1,404 k-points) on 16 vCPUs, summing to 2.3 min.", "BoltzTraP2, band interpolation and Boltzmann transport, 6 runs (13 atoms): from 12 s (9 bands, 347 irreducible k-points) to 68 s (9 bands, 2,807 irreducible k-points) on 4 vCPUs (AMD EPYC), summing to 2.3 min.", "Together these used 48 vCPU-minutes."]}}